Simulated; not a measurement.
{"series": "Al0.67Sc0.33N with 8 La on cation sites, in a cell of 48 formula units, as a film", "what_changes": "the strain", "about": "These values are gathered from the members' own records, and the series may have further members that aren't given here. A pair of members is compared in the methods that have both. The methods disagree on it if two put it in opposite orders, each by more than any stated margin, and it's otherwise too close to tell if one is within that margin. Signs are counted likewise. A percentage is null where the mean size is within the margin. Agreement between methods doesn't show that they're right.", "quantities": [{"quantity": "the wurtzite phase's gap, in eV", "methods_and_checks": ["DFT, from structures that the learned potential PET-MAD proposed. Each semilocal functional has its own relaxations, and any other method is a single point on those of r²SCAN+rVV10. A film is a bulk cell, strained from its own composition's stress-free wurtzite phase. The gap counts a defect's level. The nearest checks against measurements follow. The HSE06 gap, against AlScN, AlBN, AlYN and ZnMgO films: 12% off on 13 values (mark 10%); the changes are 39% off; 7 of 8 go the right way. This missed our marks."], "members": [{"member": "-3%", "r²SCAN+rVV10": 2.48, "r²SCAN": 2.53, "PBEsol": 2.1, "LDA": 2.07, "HSE06": 3.25}, {"member": "-2%", "r²SCAN+rVV10": 2.53, "r²SCAN": 2.55, "PBEsol": 2.13, "LDA": 2.14, "HSE06": 3.31}, {"member": "-1%", "r²SCAN+rVV10": 2.51, "r²SCAN": 2.53, "PBEsol": 2.12, "LDA": 2.14, "HSE06": 3.28}, {"member": "0%", "r²SCAN+rVV10": 2.48, "r²SCAN": 2.5, "PBEsol": 2.1, "LDA": 2.12, "HSE06": 3.24}, {"member": "1%", "r²SCAN+rVV10": 2.44, "r²SCAN": 2.46, "PBEsol": 2.06, "LDA": 2.08, "HSE06": 3.2}, {"member": "2%", "r²SCAN+rVV10": 2.4, "r²SCAN": 2.42, "PBEsol": 2.02, "LDA": 2.03, "HSE06": 3.15}, {"member": "3%", "r²SCAN+rVV10": 2.35, "r²SCAN": 2.37, "PBEsol": 1.97, "LDA": 1.96, "HSE06": 3.09}], "agreement": {"margin": 0.03, "all methods": {"on_each_member's_sign": {"agree": 7, "disagree": 0}, "on_each_pair's_order": {"agree": 14, "disagree": 0, "too_close_to_tell": 7}}, "r²SCAN against r²SCAN+rVV10": {"on_each_member's_sign": {"agree": 7, "disagree": 0}, "on_each_pair's_order": {"agree": 16, "disagree": 0, "too_close_to_tell": 5}, "mean_difference": 0.0243, "mean_absolute_difference_as_percent_of_the_mean_size": 1.0, "mean_absolute_difference_in_changes_between_members_as_percent_of_their_mean_size": 11.2}, "PBEsol against r²SCAN+rVV10": {"on_each_member's_sign": {"agree": 7, "disagree": 0}, "on_each_pair's_order": {"agree": 15, "disagree": 0, "too_close_to_tell": 6}, "mean_difference": -0.384, "mean_absolute_difference_as_percent_of_the_mean_size": 15.6, "mean_absolute_difference_in_changes_between_members_as_percent_of_their_mean_size": 10.0}, "LDA against r²SCAN+rVV10": {"on_each_member's_sign": {"agree": 7, "disagree": 0}, "on_each_pair's_order": {"agree": 15, "disagree": 0, "too_close_to_tell": 6}, "mean_difference": -0.379, "mean_absolute_difference_as_percent_of_the_mean_size": 15.4, "mean_absolute_difference_in_changes_between_members_as_percent_of_their_mean_size": 28.8}, "HSE06 against r²SCAN+rVV10": {"on_each_member's_sign": {"agree": 7, "disagree": 0}, "on_each_pair's_order": {"agree": 17, "disagree": 0, "too_close_to_tell": 4}, "mean_difference": 0.761, "mean_absolute_difference_as_percent_of_the_mean_size": 31.0, "mean_absolute_difference_in_changes_between_members_as_percent_of_their_mean_size": 21.3}}}, {"quantity": "the barrier to uniform reversal by the layered hexagonal structure, in meV per formula unit", "methods_and_checks": ["DFT, from structures that the learned potential PET-MAD proposed. Each semilocal functional has its own relaxations, and any other method is a single point on those of r²SCAN+rVV10. A film is a bulk cell, strained from its own composition's stress-free wurtzite phase. A barrier is its top over the starting state, so it leaves out the larger climb from any lower structure on the way. Barriers have no measured values. The nearest checks against measurements follow, for r²SCAN+rVV10. The steepest slope of a uniform reversal's energy against its polarisation, in stress-free cells, against alloy films' coercive fields: 4.0 times as large on 9 values (mark 50%). This missed our marks. In clamped AlScN it's 6 times. Films switch by nuclei and moving walls. That slope's relative changes, against those of coercive fields: the changes are 39% off; 12 of 14 go the right way. This met our marks."], "members": [{"member": "-3%", "r²SCAN+rVV10": 379.0, "r²SCAN": 375.3, "PBEsol": 347.5, "LDA": 351.7, "HSE06": 380.5}, {"member": "-2%", "r²SCAN+rVV10": 337.4, "r²SCAN": 338.4, "PBEsol": 300.8, "LDA": 303.2, "HSE06": 340.5}, {"member": "-1%", "r²SCAN+rVV10": 295.1, "r²SCAN": 298.0, "PBEsol": 257.4, "LDA": 257.7, "HSE06": 298.1}, {"member": "0%", "r²SCAN+rVV10": 254.2, "r²SCAN": 257.6, "PBEsol": 217.0, "LDA": 215.9, "HSE06": 255.4}, {"member": "1%", "r²SCAN+rVV10": 215.7, "r²SCAN": 219.6, "PBEsol": 177.7, "LDA": 177.2, "HSE06": 215.8}, {"member": "2%", "r²SCAN+rVV10": 177.4, "r²SCAN": 183.6, "PBEsol": 142.7, "LDA": 141.6, "HSE06": 179.7}, {"member": "3%", "r²SCAN+rVV10": 143.5, "r²SCAN": 149.9, "PBEsol": 110.6, "LDA": 109.1, "HSE06": 145.6}], "agreement": {"margin": 2.0, "all methods": {"on_each_member's_sign": {"agree": 7, "disagree": 0}, "on_each_pair's_order": {"agree": 21, "disagree": 0}}, "r²SCAN against r²SCAN+rVV10": {"on_each_member's_sign": {"agree": 7, "disagree": 0}, "on_each_pair's_order": {"agree": 21, "disagree": 0}, "mean_difference": 2.87, "mean_absolute_difference_as_percent_of_the_mean_size": 1.5, "mean_absolute_difference_in_changes_between_members_as_percent_of_their_mean_size": 3.8}, "PBEsol against r²SCAN+rVV10": {"on_each_member's_sign": {"agree": 7, "disagree": 0}, "on_each_pair's_order": {"agree": 21, "disagree": 0}, "mean_difference": -35.5, "mean_absolute_difference_as_percent_of_the_mean_size": 13.8, "mean_absolute_difference_in_changes_between_members_as_percent_of_their_mean_size": 2.9}, "LDA against r²SCAN+rVV10": {"on_each_member's_sign": {"agree": 7, "disagree": 0}, "on_each_pair's_order": {"agree": 21, "disagree": 0}, "mean_difference": -35.1, "mean_absolute_difference_as_percent_of_the_mean_size": 13.6, "mean_absolute_difference_in_changes_between_members_as_percent_of_their_mean_size": 4.1}, "HSE06 against r²SCAN+rVV10": {"on_each_member's_sign": {"agree": 7, "disagree": 0}, "on_each_pair's_order": {"agree": 21, "disagree": 0}, "mean_difference": 1.9, "mean_absolute_difference_as_percent_of_the_mean_size": 0.7, "mean_absolute_difference_in_changes_between_members_as_percent_of_their_mean_size": 1.2}}}, {"quantity": "the barrier on the lowest free path found, in meV per formula unit", "methods_and_checks": ["DFT, from structures that the learned potential PET-MAD proposed. Each semilocal functional has its own relaxations, and any other method is a single point on those of r²SCAN+rVV10. A film is a bulk cell, strained from its own composition's stress-free wurtzite phase. A barrier is its top over the starting state, so it leaves out the larger climb from any lower structure on the way. On a free path the rows of atoms needn't reverse in step, so its barrier depends on the cell's size. The main method is r²SCAN+rVV10. The other methods have only the saddle that is highest in the main one. Barriers have no measured values. The nearest checks against measurements follow, for r²SCAN+rVV10. The steepest slope of a uniform reversal's energy against its polarisation, in stress-free cells, against alloy films' coercive fields: 4.0 times as large on 9 values (mark 50%). This missed our marks. In clamped AlScN it's 6 times. Films switch by nuclei and moving walls. That slope's relative changes, against those of coercive fields: the changes are 39% off; 12 of 14 go the right way. This met our marks."], "members": [{"member": "-3%", "r²SCAN+rVV10": 40.3, "r²SCAN": 36.9, "PBEsol": 37.6, "LDA": 39.1, "HSE06": 35.7}, {"member": "-2%", "r²SCAN+rVV10": 37.6, "r²SCAN": 33.1, "PBEsol": 36.0, "LDA": 38.7, "HSE06": 31.4}, {"member": "-1%", "r²SCAN+rVV10": 36.5, "r²SCAN": 33.4, "PBEsol": 33.1, "LDA": 35.3, "HSE06": 31.7}, {"member": "0%", "r²SCAN+rVV10": 35.7, "r²SCAN": 33.0, "PBEsol": 32.4, "LDA": 34.6, "HSE06": 31.3}, {"member": "1%", "r²SCAN+rVV10": 29.7, "r²SCAN": 26.0, "PBEsol": 28.3, "LDA": 29.9, "HSE06": 24.7}, {"member": "2%", "r²SCAN+rVV10": 28.0, "r²SCAN": 26.6, "PBEsol": 24.9, "LDA": 25.5, "HSE06": 24.9}, {"member": "3%", "r²SCAN+rVV10": 23.5, "r²SCAN": 21.4, "PBEsol": 21.6, "LDA": 22.2, "HSE06": 20.1}], "agreement": {"margin": 2.0, "all methods": {"on_each_member's_sign": {"agree": 7, "disagree": 0}, "on_each_pair's_order": {"agree": 16, "disagree": 0, "too_close_to_tell": 5}}, "r²SCAN against r²SCAN+rVV10": {"on_each_member's_sign": {"agree": 7, "disagree": 0}, "on_each_pair's_order": {"agree": 17, "disagree": 0, "too_close_to_tell": 4}, "mean_difference": -2.99, "mean_absolute_difference_as_percent_of_the_mean_size": 9.0, "mean_absolute_difference_in_changes_between_members_as_percent_of_their_mean_size": 17.3}, "PBEsol against r²SCAN+rVV10": {"on_each_member's_sign": {"agree": 7, "disagree": 0}, "on_each_pair's_order": {"agree": 16, "disagree": 0, "too_close_to_tell": 5}, "mean_difference": -2.49, "mean_absolute_difference_as_percent_of_the_mean_size": 7.5, "mean_absolute_difference_in_changes_between_members_as_percent_of_their_mean_size": 13.9}, "LDA against r²SCAN+rVV10": {"on_each_member's_sign": {"agree": 7, "disagree": 0}, "on_each_pair's_order": {"agree": 16, "disagree": 0, "too_close_to_tell": 5}, "mean_difference": -0.857, "mean_absolute_difference_as_percent_of_the_mean_size": 3.7, "mean_absolute_difference_in_changes_between_members_as_percent_of_their_mean_size": 18.2}, "HSE06 against r²SCAN+rVV10": {"on_each_member's_sign": {"agree": 7, "disagree": 0}, "on_each_pair's_order": {"agree": 17, "disagree": 0, "too_close_to_tell": 4}, "mean_difference": -4.5, "mean_absolute_difference_as_percent_of_the_mean_size": 13.6, "mean_absolute_difference_in_changes_between_members_as_percent_of_their_mean_size": 16.9}}}, {"quantity": "the polarisation that reverses by the layered hexagonal structure, in μC/cm²", "methods_and_checks": ["DFT, from structures that the learned potential PET-MAD proposed. Each semilocal functional has its own relaxations, and any other method is a single point on those of r²SCAN+rVV10. A film is a bulk cell, strained from its own composition's stress-free wurtzite phase. The nearest checks against measurements follow, for r²SCAN+rVV10. The polarisation, against the remanent one of AlScN, AlBN, AlYN, AlGdN, GaScN and ZnMgO films: 7% off on 15 values (mark 10%); the changes are 37% off; 6 of 6 go the right way. This met our marks."], "members": [{"member": "-3%", "r²SCAN+rVV10": 112.7, "r²SCAN": 112.5, "PBEsol": 111.8, "LDA": 113.4}, {"member": "-2%", "r²SCAN+rVV10": 106.9, "r²SCAN": 106.7, "PBEsol": 106.0, "LDA": 107.2}, {"member": "-1%", "r²SCAN+rVV10": 101.2, "r²SCAN": 101.2, "PBEsol": 99.8, "LDA": 100.9}, {"member": "0%", "r²SCAN+rVV10": 95.4, "r²SCAN": 95.6, "PBEsol": 93.6, "LDA": 94.5}, {"member": "1%", "r²SCAN+rVV10": 89.5, "r²SCAN": 89.8, "PBEsol": 87.2, "LDA": 87.8}, {"member": "2%", "r²SCAN+rVV10": 83.5, "r²SCAN": 84.0, "PBEsol": 80.6, "LDA": 81.0}, {"member": "3%", "r²SCAN+rVV10": 77.4, "r²SCAN": 78.2, "PBEsol": 73.9, "LDA": 74.0}], "agreement": {"margin": 0.3, "all methods": {"on_each_member's_sign": {"agree": 7, "disagree": 0}, "on_each_pair's_order": {"agree": 21, "disagree": 0}}, "r²SCAN against r²SCAN+rVV10": {"on_each_member's_sign": {"agree": 7, "disagree": 0}, "on_each_pair's_order": {"agree": 21, "disagree": 0}, "mean_difference": 0.2, "mean_absolute_difference_as_percent_of_the_mean_size": 0.3, "mean_absolute_difference_in_changes_between_members_as_percent_of_their_mean_size": 2.9}, "PBEsol against r²SCAN+rVV10": {"on_each_member's_sign": {"agree": 7, "disagree": 0}, "on_each_pair's_order": {"agree": 21, "disagree": 0}, "mean_difference": -1.96, "mean_absolute_difference_as_percent_of_the_mean_size": 2.1, "mean_absolute_difference_in_changes_between_members_as_percent_of_their_mean_size": 7.7}, "LDA against r²SCAN+rVV10": {"on_each_member's_sign": {"agree": 7, "disagree": 0}, "on_each_pair's_order": {"agree": 21, "disagree": 0}, "mean_difference": -1.11, "mean_absolute_difference_as_percent_of_the_mean_size": 1.5, "mean_absolute_difference_in_changes_between_members_as_percent_of_their_mean_size": 11.7}}}]}